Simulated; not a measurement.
{"formula": "LaYO3", "space_group": "Pnma", "property": "point defect", "of": {"defect": "Mg on Y's site"}, "method": {"name": "DD-RSH-CAM supercell at one k-point, with the atoms relaxed from where r²SCAN left them after a search in PBEsol, and corrected for its size", "program": "VASP 6.6.1, with our DFT code for the band gap and the permittivities, and pydefect 0.10.1 for the correction", "known_error": "Four deep acceptors' levels were 0.4 to 1.2 eV deeper than measured; those tests had no relaxation in the hybrid."}, "notes": ["Charges from +3 to −1 were calculated, in a supercell of 80 atoms whose images lie 11.8 Å apart. There, at one mean-value k-point, away from Γ, VASP relaxed 35 defect structures with PBEsol, and then, with r²SCAN, the best at each charge that the defect held. A relaxation stops, often at its first step in the second functional, once it is predicted to gain under 4 meV more in the first or 8 meV in the second, and that gain is counted. One that runs out of steps may have up to 50 meV left. The size correction (after Kumagai and Oba) uses a static permittivity of 29 to 58 by axis.", "The remaining notes are on the crystal's structure and ground state.", "The gap in r²SCAN is typically 20 to 30% too narrow, by our tests."], "caution": "Some of these results are doubtful; see the notes after them.", "values": {"stable_charges": null, "transition_levels": null}, "structure": {"cell": {"a": 6.089, "b": 8.526, "c": 5.884}, "sites": [["La", "4c", 0.049, 0.25, 0.4843], ["Y", "4a", 0, 0, 0], ["O", "4c", 0.4405, 0.25, 0.6296], ["O", "8d", 0.1937, 0.569, 0.692]], "relaxed_in": "r²SCAN", "starting_structure": "a calculated one from the Materials Project"}, "ground_state": {"method": "r²SCAN", "program": "our DFT code", "energy_above_hull_meV_per_atom": 16, "magnetic_order": "none"}, "notes_on_the_results": {"notes": ["VASP then relaxed the perfect cell and six of the defect's structures in DD-RSH-CAM, on the same lattice. The perfect cell's atoms moved by up to 0.02 Å, which gained 0.02 eV, and the defect's structures were given the same moves beforehand. The valence-band top is the perfect cell's highest level, moved by r²SCAN's step from its k-point to the true top. The gap of 7.63 eV is DD-RSH-CAM's by our DFT code on r²SCAN's structure, plus the 0.02 eV by which relaxing widened it at the cell's k-point. DD-RSH-CAM's share of exact exchange falls from 100% at short range to 24% at long range, which is the inverse of the crystal's electronic permittivity, and is half way between at 0.3 Å.", "With r²SCAN, VASP also ran the states that are stable or nearly so in a larger supercell, of 200 atoms whose images lie 15.8 Å apart, but not every run there finished and came to rest. So they all keep the first cell's energies.", "Its levels in DD-RSH-CAM aren't settled, since not every run finished soundly.", "Counting from the valence-band top, the study from r²SCAN's energies, in HSE06's gap of 6.3 eV, has (+1/−1) at 0.98 eV. That puts (+1/−1) 5.33 eV below HSE06's conduction-band bottom.", "These further numbers aren't settled. By DD-RSH-CAM's own states, at +1, 0 and −1, the metastable (0/−1) lies 1.78 eV above the valence-band top, and (+1/−1) lies 2.02 eV above the valence-band top."]}, "run_times": {"this_property": ["Our DFT code, r²SCAN DFPT permittivity and Born charges with their ground state (20 atoms, 36 k-points, further k-points of its own for the field's response): 12 s on 16 vCPUs (AMD EPYC).", "Our DFT code, RPA@r²SCAN dielectric matrix at one q-point with its ground state (20 atoms, 2 k-points, 1,274 empty bands, 150 eV screening cutoff): 46 s on 16 vCPUs (Intel Xeon).", "Our DFT code, DD-RSH-CAM single point (20 atoms, 24 k-points): 41 s on 16 vCPUs (AMD EPYC).", "Our DFT code, DD-RSH-CAM's screened stand-in single point with band energies (20 atoms, 24 k-points, bands at 8 k-points): 3.5 min on 16 vCPUs (Intel Xeon).", "Our DFT code, r²SCAN single point (20 atoms, 36 k-points): 6 s on 4 vCPUs (AMD EPYC 9R45).", "Our DFT code, HSE06 single point with band energies (20 atoms, 24 k-points, bands at 8 k-points): 1.9 min on 16 vCPUs (AMD EPYC).", "Our DFT code, r²SCAN single point with band energies (20 atoms, 64 k-points, bands at 4 k-points): 11 s on 4 vCPUs (AMD EPYC).", "Our DFT code, r²SCAN DFPT Γ-point phonons, permittivity and Born charges with their ground state (20 atoms, 36 k-points, further k-points of its own for the field's response): 5 s on one H100 GPU.", "pydefect, finite-size charge corrections, 48 runs: 2 to 4 s each on 4 vCPUs, summing to 1.9 min.", "Its runs, timed or not, include those on the perfect crystal, and the semilocal search for the defect's structures."]}}